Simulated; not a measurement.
{"guest": "N", "face": "Mo(100)", "about": "N on the face and between the atoms under it. That bears on whether it gathers at the face of a growing film of Mo, or is buried in it.", "coverage": "1 N atom in the cell, or 1.3 on each nm²", "method": "Plane-wave PAW DFT in VASP 6.6.1, with its usual datasets at 450 eV. rev-vdW-DF2 made the structures, from the proposals of the learned potential PET-MAD. RPBE, BEEF-vdW and r²SCAN+rVV10 are single points on those, with all lengths scaled to each one's own lattice. The face is an ideal one, in a small cell with no other defect, and energies are electronic unless they say otherwise. The slab is Mo56, 9.3 Å thick with its lowest 16 atoms held, in a cell of 0.79 nm² by 22.9 Å. Its k-mesh is 3×3 for structures and 4×4 shifted for energies, which are extrapolated from a Gaussian smearing of 0.2 eV, and have a dipole correction. The slab's runs have no spin, and each state was tested for a magnet from one start in rev-vdW-DF2. Against rev-vdW-DF2's, lengths are +0.9% in RPBE, +0.6% in BEEF-vdW, +0.0% in r²SCAN+rVV10. A depth is measured from the surface that a ball of radius 4 Å traces as it rolls over the film's nuclei. An atom is on the face where that is negative, shallow down to 2.15 Å, and deep from there to 4.3 Å.", "search": "PET-MAD relaxed 133 starts of the atom, on the face and under it, and found 13 minima that leave the other atoms on their sites. DFT relaxed the lowest few of each zone, and also started in up to three shallow holes where PET-MAD has no minimum. A zone's state is the lowest that ended there. Any structure in which whole planes of the film had slid was set aside, even if lower, since these values are for the unfaulted film. PET-MAD then tried 96 bands between near minima, and 48 pushes of the atom. A top is the highest saddle that DFT converged on the lowest route that was found between two states, and was followed down on both sides. A route may begin at any site on the face whose depth is less than −0.8 Å, since moves along the face are taken to be easier. A lower state or route may exist, and a hop this near the face needn't have the bulk's barrier. Last, as a test, each buried state with a film atom over 0.6 Å off its clean site was shaken at random, by about 0.08 Å an atom, and relaxed again. One such shake can miss an unstable state.", "known_errors": ["Our check against measurements, mostly quoted ones, had only lone atoms in pure metals, with no halogen and only two on a lattice site. It added the interstitials' zero-point energies. For the deepest H's energy against the enthalpy of solution in the bulk, in 14 cases (H), rev-vdW-DF2 was off by a mean 0.11 eV (24% of their mean size), and by 21% in the changes between them, which met our mark. The first figure is 42% in RPBE, 52% in BEEF-vdW and 23% in r²SCAN+rVV10. For the face's state against the deepest, beside the enthalpy of segregation, in 15 cases (C, S, Si and H), rev-vdW-DF2 was off by a mean 0.29 eV (23% of their mean size), and by 56% in the changes between them, which missed our mark. The first figure is 25% in RPBE, 25% in BEEF-vdW and 30% in r²SCAN+rVV10. Those on a lattice site were off by 0.70 eV (50%) and 0.75 eV (79%), against measurements that we had marked beforehand as weak.", "For the barriers against measured ones, most of which are of diffusion in the bulk and were set beside the inner hop's, in 15 cases (C, H, N and O), rev-vdW-DF2 was off by a mean 0.24 eV (18% of their mean size), and by 34% in the changes between them, which missed our mark. The first figure is 17% in RPBE, 19% in BEEF-vdW and 19% in r²SCAN+rVV10.", "In random samples, the differences between a case's states and tops moved by a mean 0.01 eV (1% of their mean size) and at most 0.10 eV, in 174 cases, with two more k-points each way in rev-vdW-DF2. Lone atoms' formation energies then moved by a mean 0.01 eV (1% of their mean size) and at most 0.14 eV, in 171 cases. The Bader charges' grid wasn't tested.", "Our DFT code, a second code with its own datasets, differed on the energies between states and tops by a mean 0.02 eV (1% of their mean size) and at most 0.14 eV, in 122 cases, and in r²SCAN+rVV10 by a mean 0.02 eV (1% of their mean size) and at most 0.15 eV, in 122 cases. It didn't repeat the formation energies.", "On lattice sites, a larger slab moved those differences in rev-vdW-DF2 by a mean 0.11 eV (13% of their mean size) and at most 0.53 eV, in 18 cases, and the formation energies by a mean 0.09 eV (5% of their mean size) and at most 0.59 eV, in 20 cases.", "Between the atoms, a larger slab moved those differences in rev-vdW-DF2 by a mean 0.08 eV (4% of their mean size) and at most 0.37 eV, in 9 cases, and the formation energies by a mean 0.05 eV (4% of their mean size) and at most 0.20 eV, in 9 cases.", "With three times the starts, on the same potential, 1 of 119 states and 1 of 15 tops were new or over 0.05 eV lower."], "states": {"on the face": {"formation_energy_eV": {"from": "NH3 less 3/2 H2, in the gas", "rev-vdW-DF2": -1.61, "RPBE": -1.08, "BEEF-vdW": -1.34, "r²SCAN+rVV10": -1.48, "range": "0.53 eV, 38% of their mean size", "signs": "agree"}, "in_rev-vdW-DF2": {"depth_Å": -1.08, "height_over_the_clean_face's_outermost_atoms_Å": 0.56, "nearest_neighbours_Å": {"Mo": [2.15, 2.15, 2.15, 2.15, 2.15]}, "bader_charge_e": -1.33, "largest_move_of_a_film_atom_Å": 0.36, "strain_energy_of_the_film_without_its_guests_on_the_structures_mesh_eV": 0.39, "wavenumbers_cm-1": "383 385 487", "it_and_its_neighbours_Å": "N 0.00 0.00 0.56; Mo -2.08 0.00 0.02; Mo 0.00 2.08 0.02; Mo 0.00 -2.08 0.02; Mo 2.08 0.00 0.02; Mo 0.00 0.00 -1.59"}}, "shallow": {"formation_energy_eV": {"from": "NH3 less 3/2 H2, in the gas", "rev-vdW-DF2": 0.38, "RPBE": 1.02, "BEEF-vdW": 0.77, "r²SCAN+rVV10": 0.62, "range": "0.64 eV, 92% of their mean size", "signs": "agree"}, "energy_over_that_on_the_face_eV": {"rev-vdW-DF2": 1.99, "RPBE": 2.09, "BEEF-vdW": 2.1, "r²SCAN+rVV10": 2.11, "range": "0.12 eV, 6% of their mean size", "signs": "agree"}, "in_rev-vdW-DF2": {"depth_Å": 2.11, "height_over_the_clean_face's_outermost_atoms_Å": -2.78, "nearest_neighbours_Å": {"Mo": [1.99, 2.01, 2.18, 2.18, 2.18, 2.18]}, "bader_charge_e": -1.43, "largest_move_of_a_film_atom_Å": 0.64, "strain_energy_of_the_film_without_its_guests_on_the_structures_mesh_eV": 1.36, "wavenumbers_cm-1": "402 404 737", "it_and_its_neighbours_Å": "N 0.00 0.00 -2.78; Mo 0.00 0.00 -0.80; Mo 0.00 0.00 -4.79; Mo 0.00 2.17 -2.97; Mo -2.17 0.00 -2.97; Mo 0.00 -2.17 -2.97; Mo 2.17 0.00 -2.97"}}, "deep": {"formation_energy_eV": {"from": "NH3 less 3/2 H2, in the gas", "rev-vdW-DF2": 0.96, "RPBE": 1.52, "BEEF-vdW": 1.28, "r²SCAN+rVV10": 1.13, "range": "0.56 eV, 46% of their mean size", "signs": "agree"}, "energy_over_that_on_the_face_eV": {"rev-vdW-DF2": 2.57, "RPBE": 2.6, "BEEF-vdW": 2.61, "r²SCAN+rVV10": 2.61, "range": "0.04 eV, 2% of their mean size", "signs": "agree"}, "in_rev-vdW-DF2": {"depth_Å": 4.18, "height_over_the_clean_face's_outermost_atoms_Å": -4.5, "nearest_neighbours_Å": {"Mo": [1.94, 1.94, 2.18, 2.19, 2.19, 2.19]}, "bader_charge_e": -1.44, "largest_move_of_a_film_atom_Å": 0.48, "strain_energy_of_the_film_without_its_guests_on_the_structures_mesh_eV": 1.46, "wavenumbers_cm-1": "394 397 811", "it_and_its_neighbours_Å": "N 0.00 0.00 -4.50; Mo 0.01 0.00 -6.44; Mo 0.02 0.00 -2.55; Mo -2.18 0.00 -4.54; Mo 0.00 2.19 -4.54; Mo 0.00 -2.19 -4.54; Mo 2.19 0.00 -4.54"}}}, "barriers": {"rates": "By transition-state theory for one atom, at kT/h over the highest in free energy of the top and the two states, with no tunnelling or count of equivalent paths. Only that atom vibrates, harmonically and as in rev-vdW-DF2, with modes under 50 cm⁻¹ raised to that. At a top it has the two modes across its own motion.", "°C": [200, 300, 400], "from the face to the shallow state": {"route": "PET-MAD's route has 3 saddles, of which DFT tried the highest 2.", "inward": {"barrier_eV": {"rev-vdW-DF2": 3.93, "RPBE": 3.86, "BEEF-vdW": 3.87, "r²SCAN+rVV10": 4.15, "range": "0.29 eV, 7% of their mean size"}, "rev-vdW-DF2_zero_point_change_to_the_top_eV": 0.0, "rev-vdW-DF2_prefactor_at_300_°C_per_s": "5.2e+12", "log10_rate_constant_per_s": {"rev-vdW-DF2": [-29.1, -21.8, -16.7], "RPBE": [-28.4, -21.3, -16.2], "BEEF-vdW": [-28.5, -21.3, -16.2], "r²SCAN+rVV10": [-31.5, -23.8, -18.3], "range": [3.1, 2.5, 2.1]}}, "outward": {"barrier_eV": {"rev-vdW-DF2": 1.94, "RPBE": 1.77, "BEEF-vdW": 1.76, "r²SCAN+rVV10": 2.04, "range": "0.28 eV, 15% of their mean size"}, "rev-vdW-DF2_zero_point_change_to_the_top_eV": -0.02, "rev-vdW-DF2_prefactor_at_300_°C_per_s": "6.5e+12", "log10_rate_constant_per_s": {"rev-vdW-DF2": [-7.7, -4.1, -1.6], "RPBE": [-5.9, -2.6, -0.3], "BEEF-vdW": [-5.8, -2.5, -0.2], "r²SCAN+rVV10": [-8.8, -5.0, -2.3], "range": [3.0, 2.5, 2.1]}}, "top_in_rev-vdW-DF2": {"depth_Å": 1.63, "height_over_the_clean_face's_outermost_atoms_Å": -2.14, "nearest_neighbours_Å": {"Mo": [1.95, 1.95, 1.95, 1.95]}, "bader_charge_e": -1.33, "largest_move_of_a_film_atom_Å": 0.41, "strain_energy_of_the_film_without_its_guests_on_the_structures_mesh_eV": 1.46, "wavenumbers_cm-1": "602 644", "it_and_its_neighbours_Å": "N 0.00 0.00 -2.14; Mo -1.21 1.21 -1.20; Mo -1.22 -1.23 -3.05; Mo 1.23 1.22 -3.05; Mo 1.22 -1.22 -1.22"}, "minima_on_its_two_sides_in_rev-vdW-DF2": {"outer": {"is": "on the face", "depth_Å": -0.49, "eV_against_the_top_on_the_structures_mesh": -2.95}, "inner": {"is": "deep", "depth_Å": 2.62, "eV_against_the_top_on_the_structures_mesh": -1.25}}}, "from the shallow state to the deep state": {"route": "PET-MAD's route has 5 saddles, of which DFT tried the highest 4.", "inward": {"barrier_eV": {"rev-vdW-DF2": 1.55, "RPBE": 1.4, "BEEF-vdW": 1.42, "r²SCAN+rVV10": 1.56, "range": "0.16 eV, 11% of their mean size"}, "rev-vdW-DF2_zero_point_change_to_the_top_eV": -0.02, "rev-vdW-DF2_prefactor_at_300_°C_per_s": "6.7e+12", "log10_rate_constant_per_s": {"rev-vdW-DF2": [-3.5, -0.6, 1.4], "RPBE": [-2.0, 0.7, 2.5], "BEEF-vdW": [-2.1, 0.6, 2.4], "r²SCAN+rVV10": [-3.6, -0.7, 1.3], "range": [1.6, 1.4, 1.2]}}, "outward": {"barrier_eV": {"rev-vdW-DF2": 0.96, "RPBE": 0.9, "BEEF-vdW": 0.9, "r²SCAN+rVV10": 1.06, "range": "0.16 eV, 17% of their mean size"}, "rev-vdW-DF2_zero_point_change_to_the_top_eV": -0.02, "rev-vdW-DF2_prefactor_at_300_°C_per_s": "6.7e+12", "log10_rate_constant_per_s": {"rev-vdW-DF2": [2.8, 4.6, 5.8], "RPBE": [3.5, 5.1, 6.3], "BEEF-vdW": [3.4, 5.1, 6.3], "r²SCAN+rVV10": [1.8, 3.8, 5.1], "range": [1.7, 1.3, 1.2]}}, "top_in_rev-vdW-DF2": {"depth_Å": 3.35, "height_over_the_clean_face's_outermost_atoms_Å": -3.85, "nearest_neighbours_Å": {"Mo": [1.95, 1.95, 1.96, 1.97]}, "bader_charge_e": -1.34, "largest_move_of_a_film_atom_Å": 0.36, "strain_energy_of_the_film_without_its_guests_on_the_structures_mesh_eV": 1.22, "wavenumbers_cm-1": "560 662", "it_and_its_neighbours_Å": "N 0.00 0.00 -3.85; Mo 1.26 1.27 -4.62; Mo -1.27 -1.26 -4.62; Mo 1.22 -1.25 -2.96; Mo -1.23 1.25 -2.97"}, "minima_on_its_two_sides_in_rev-vdW-DF2": {"outer": {"is": "deep", "depth_Å": 2.62, "eV_against_the_top_on_the_structures_mesh": -0.86}, "inner": {"is": "deep", "depth_Å": 4.06, "eV_against_the_top_on_the_structures_mesh": -0.68}}}}, "doubts": ["Some of these results are doubtful; see the notes after them."], "notes_on_the_results": {"doubts": ["The state on the face may be a magnet, as its test with spin gave no usable energy.", "The shallow state may be a magnet, as its test with spin gave no usable energy."]}, "run_times": ["rev-vdW-DF2 single points on a crystal at several volumes in VASP (1 atoms): 353 s on 16 vCPUs (AMD EPYC).", "RPBE single points on a crystal at several volumes in VASP (1 atoms): 25 s on 16 vCPUs (AMD EPYC).", "BEEF-vdW single points on a crystal at several volumes in VASP (1 atoms): 420 s on 16 vCPUs (AMD EPYC).", "r²SCAN+rVV10 single points on a crystal at several volumes in VASP (1 atoms): 94 s on 16 vCPUs (AMD EPYC).", "a search with the learned potential PET-MAD, 6 runs (56 to 57 atoms): 20 to 2,657 s each on 16 vCPUs (AMD EPYC, Intel Xeon).", "rev-vdW-DF2 relaxation of a slab in VASP, with the learned potential PET-MAD choosing the steps, 13 runs (56 to 57 atoms): 862 to 6,048 s each on 16 vCPUs (AMD EPYC, Intel Xeon).", "rev-vdW-DF2 single point on a slab in VASP, with Bader's charges by critic2, 7 runs (56 to 57 atoms): 874 to 2,308 s each on 16 vCPUs (AMD EPYC, Intel Xeon).", "RPBE, BEEF-vdW and r²SCAN+rVV10 single points on a slab in VASP, 6 runs (56 to 57 atoms): 2,741 to 3,835 s each on 16 vCPUs (AMD EPYC, Intel Xeon).", "rev-vdW-DF2 test for spin in VASP (56 atoms): 5,127 s on 16 vCPUs (AMD EPYC).", "rev-vdW-DF2 test for spin, force constants of a guest, and single point without it in VASP, 5 runs (57 atoms): 3,717 to 22,518 s each on 16 vCPUs (AMD EPYC, Intel Xeon).", "rev-vdW-DF2 search for a saddle in VASP, with the learned potential PET-MAD choosing the steps, 6 runs (57 atoms): 2,046 to 2,885 s each on 16 vCPUs (AMD EPYC, Intel Xeon).", "rev-vdW-DF2 relaxations from a saddle's two sides in VASP, with the learned potential PET-MAD choosing the steps, 2 runs (57 atoms): 4,302 to 5,713 s each on 16 vCPUs (AMD EPYC, Intel Xeon).", "rev-vdW-DF2 band between two minima in VASP, with the learned potential PET-MAD choosing the steps, 2 runs (57 atoms): 13,695 to 20,887 s each on 32 vCPUs (AMD EPYC, Intel Xeon).", "rev-vdW-DF2 relaxation of a molecule, and its single points in four functionals, in VASP, 2 runs (2 to 4 atoms): 132 to 197 s each on 16 vCPUs (AMD EPYC, Intel Xeon)."]}